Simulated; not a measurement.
{"formula": "MgCoF6", "space_group": "P-31c", "property": "altermagnetism and spin splitting", "method": {"name": "r²SCAN+U (U = 2.3 eV on Co)", "program": "dft", "known_error": "Its classing of a given order agreed with a second analysis for all 137 antiferromagnets in our tests, so it is as sure as the calculated order and structure."}, "notes": ["These values belong to the calculated collinear order, which may well not be the real one, and another order would have others.", "The remaining notes are on the crystal's structure and ground state.", "In our tests on five chlorides and bromides, the gap in r²SCAN with a U was up to 1.5 eV too narrow. We have tested no fluoride, whose gap may be several eV too narrow.", "r²SCAN+U can choose the wrong magnetic order, or give one to a crystal that really has none."], "caution": "Some of these results are doubtful; see the notes after them.", "structure": {"cell": {"a": 4.778, "c": 8.826}, "sites": [["Mg", "2c", "1/3", "2/3", 0.25], ["Co", "2b", 0, 0, 0], ["F", "12i", 0.0137, 0.3122, 0.1165]], "relaxed_in": "r²SCAN+U (U = 2.3 eV on Co)", "starting_structure": "a calculated one from the Alexandria database"}, "values": {"is_altermagnet": false, "largest_spin_moment_within_a_sphere_μB": 0.88, "best_other_order_less_best_altermagnet_meV_per_magnetic_atom": -0.4}, "ground_state": {"method": "r²SCAN+U", "program": "dft", "energy_above_hull_meV_per_atom": 11, "magnetic_order": "antiferromagnetic"}, "notes_on_the_results": {"notes": ["In the calculated order, spins are opposed in all of the Co–Co pairs at 4.41 Å and in 2/3 at 4.78 Å. The real crystal's pattern can be another.", "It isn't an altermagnet, since a translation takes one spin's atoms to the other's, which makes the two spins' bands the same at every k-point. Of the orders that were searched, the best altermagnet lies within 0.5 meV per Co of it, which is too close to rank. That compares the best order of each sort on the structure and k-points of the search's rougher runs, and so leaves out what each gains by relaxing.", "The remaining notes are on the crystal's structure and ground state.", "The crystal lies 11 meV per atom above another structure of this formula, one from the Materials Project in space group R-3."]}}